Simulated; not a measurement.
{"formula": "C4H6O2N2", "space_group": "P2_1/c", "property": "electric field gradients and quadrupole couplings", "method": {"name": "r²SCAN+rVV10", "program": "dft", "known_error": "In our tests on 74 crystals, 83 quadrupole couplings of various elements lay typically 10% from the measured ones, and within 25% four times in five, though small ones can be far off."}, "notes": ["The gradients are for atoms at rest. Vzz is the tensor's principal value of largest size. A coupling is the size of eQVzz/h, for the isotope's tabulated quadrupole moment Q (Stone, IAEA, INDC(NDS)-0833, 2021). A site's number counts its element's sites in the structure's order.", "Our tests had no ²H, and no ¹⁴N in a molecule. Where water or a CH₃, NH₃ or NH₄ group turns, a measured coupling is an average, and can be far smaller.", "The remaining notes are on the crystal's structure and ground state.", "In a crystal of molecules, the gap in r²SCAN+rVV10 was typically 35 to 45% narrower than by G₀W₀ in our tests."], "structure": {"cell": {"a": 3.806, "b": 11.475, "c": 5.07, "beta": 94.91}, "sites": [["C", "4e", 0.0209, 0.1243, 0.4433], ["C", "4e", 0.2188, 0.0709, 0.6818], ["H", "4e", 0.1522, 0.6913, 0.9846], ["H", "4e", 0.2111, 0.17, 0.3305], ["H", "4e", 0.3266, 0.576, 0.3905], ["O", "4e", 0.409, 0.1347, 0.8327], ["N", "4e", 0.1849, 0.5428, 0.2245]], "relaxed_in": "r²SCAN+rVV10", "starting_structure": "a measured one from the Crystallography Open Database"}, "values": {"sites": {"C1": {"Vzz_1e21_V_per_m2": 3.04, "asymmetry": 0.33}, "C2": {"Vzz_1e21_V_per_m2": 3.57, "asymmetry": 0.4}, "H1": {"Vzz_1e21_V_per_m2": 2.62, "asymmetry": 0.09, "isotope": "2H", "quadrupole_coupling_size_MHz": 0.181, "highest_NQR_line_MHz": 0.14}, "H2": {"Vzz_1e21_V_per_m2": 2.6, "asymmetry": 0.07, "isotope": "2H", "quadrupole_coupling_size_MHz": 0.18, "highest_NQR_line_MHz": 0.138}, "H3": {"Vzz_1e21_V_per_m2": 2.63, "asymmetry": 0.22, "isotope": "2H", "quadrupole_coupling_size_MHz": 0.182, "highest_NQR_line_MHz": 0.146}, "O": {"Vzz_1e21_V_per_m2": -13.0, "asymmetry": 0.63, "isotope": "17O", "quadrupole_coupling_size_MHz": 8.04, "highest_NQR_line_MHz": 2.26}, "N": {"Vzz_1e21_V_per_m2": -6.92, "asymmetry": 0.47, "Vzz_axis": "at 89° to the line to its nearest atom, an H", "isotope": "14N", "quadrupole_coupling_size_MHz": 3.42, "highest_NQR_line_MHz": 2.97}}}, "ground_state": {"method": "r²SCAN+rVV10", "program": "dft", "energy_above_hull_meV_per_atom": 145, "magnetic_order": "none"}, "notes_on_the_results": {"notes": ["By Löwdin's projections, N's p orbital along the axis of Vzz holds 1.59 electrons, and the two across it 1.24 each on average. These counts move charge from anions to cations, so they compare only between sites with like neighbours, and to about 0.03 electron. In our tests such counts followed large changes of a gradient, but not always those of about 10%."]}, "run_times": {"this_property": ["r²SCAN+rVV10 single point with electric field gradients (28 atoms, 198 k-points): 5 s on 16 vCPUs (AMD EPYC).", "r²SCAN+rVV10 single point (28 atoms, 198 k-points): 6 s on 16 vCPUs (AMD EPYC).", "Together these used 2.9 vCPU-minutes."]}}